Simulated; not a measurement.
{"formula": "Sc4Ni2IrCu", "space_group": "R-3m", "property": "electric field gradients and quadrupole couplings", "method": {"name": "r²SCAN", "program": "dft", "known_error": "In our tests on 74 crystals, 83 quadrupole couplings of various elements lay typically 10% from the measured ones, and within 25% four times in five, though small ones can be far off."}, "notes": ["Spin–orbit coupling is left out, which can move the gradients at and beside Ir. In our tests it moved some heavy elements' by next to nothing, and Bi's in Bi₂Se₃ by over half."], "caution": "Some of these results are doubtful; see the notes after them.", "structure": {"cell": {"a": 4.504, "c": 22.176}, "sites": [["Sc", "6c", 0, 0, 0.1241], ["Sc", "6c", 0, 0, 0.3747], ["Ni", "6c", 0, 0, 0.2516], ["Ir", "3a", 0, 0, 0], ["Cu", "3b", 0, 0, 0.5]], "relaxed_in": "r²SCAN", "starting_structure": "a calculated one from the Alexandria database"}, "values": {"sites": null}, "ground_state": {"method": "r²SCAN", "program": "dft", "energy_above_hull_meV_per_atom": 2, "magnetic_order": "none"}, "notes_on_the_results": {"notes": ["The gradients are for atoms at rest. Vzz is the tensor's principal value of largest size, in 10²¹ V/m², and η its asymmetry. C_Q is the size of eQVzz/h, for ¹⁹¹Ir, which has spin 3/2 and Q = +816 mb (Stone, IAEA, INDC(NDS)-0833, 2021). A site's number counts its element's sites in the structure's order. None is given as a value, since a gradient at Ir didn't settle.", "The gradient at Ir didn't settle, since its Vzz of about −0.14 changes by 0.15 on a coarser mesh of k-points.", "Vzz at other sites: Sc1 −1.71, Sc2 +1.42, Ni −0.87, Cu −0.01.", "At another element's site that isn't called unsure, a coarser mesh of k-points may change the gradient by up to a quarter, or by 0.04 × 10²¹ V/m² where it is small."]}, "run_times": {"this_property": ["r²SCAN single point with electric field gradients (8 atoms, 2,916 k-points, 800 eV cutoff): 40 s on 16 vCPUs (AMD EPYC).", "r²SCAN single point with electric field gradients (8 atoms, 1,372 k-points, 800 eV cutoff): 72 s on 4 vCPUs (AMD EPYC).", "Together these used 15 vCPU-minutes."]}}